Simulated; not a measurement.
{"formula": "Ba3Dy2P4S16", "space_group": "Pbcn", "property": "a calculation that gave no result", "of": "a lanthanide's 4f levels, the gap with them, and whether a valence holds", "method": {"name": "r²SCAN+U on the 4f shell, starting from the crystal as relaxed in r²SCAN", "program": "our DFT code", "settings": {"U": 5, "valence": 3}, "in_general": "The crystal is recalculated, unmoved, with U on the 4f electrons, their spins usually parallel, without spin–orbit coupling or multiplets. Gaps are mostly too narrow: at U = 5 eV, EuO gets 0.3 eV in its measured cell, against 0.9 measured (Steeneken, arXiv:1203.6771), and less if relaxed without U. Trivalent ions' 4f levels lie too low against anions' states (empty ones by 1.5–2.5 eV in four oxides), widening Ce³⁺'s gaps. Our DFT code or VASP gives the states and their weights on the 4f shell, and our own scripts steer the shell to its valence and read the levels from those weights.", "caveats": ["Our PAW files hold the 4f electrons of Dy in the core, as those of a trivalent ion, so its 4f moments and levels are left out unless a method treats that shell by name."]}, "notes": ["Its times may leave out other runs that it had begun."], "structure": {"cell": {"a": 19.276, "b": 10.348, "c": 12.7}, "sites": [["Ba", "4c", 0, 0.117, 0.25], ["Ba", "8d", 0.2271, 0.2106, 0.6083], ["Dy", "8d", 0.0733, 0.372, 0.8875], ["P", "8d", 0.1025, 0.4954, 0.1399], ["P", "8d", 0.131, 0.0632, 0.9515], ["S", "8d", 0.0166, 0.388, 0.0992], ["S", "8d", 0.0322, 0.1201, 0.9149], ["S", "8d", 0.0685, 0.3206, 0.6696], ["S", "8d", 0.1469, 0.07, 0.1121], ["S", "8d", 0.15, 0.1145, 0.3941], ["S", "8d", 0.1517, 0.4341, 0.2694], ["S", "8d", 0.1673, 0.4949, 0.5144], ["S", "8d", 0.1915, 0.2087, 0.8861]], "relaxed_in": "r²SCAN", "starting_structure": "a measured one from the Crystallography Open Database"}, "notes_on_the_results": {"notes": ["The calculation needed more memory than a run is given here."]}, "run_times": {"this_calculation": ["Our DFT code, r²SCAN+U ground state, after a search of 4f occupations in PBEsol+U, out of memory (100 atoms, 4 k-points, spin-polarised): 22 min on 32 vCPUs (AMD EPYC)."]}}